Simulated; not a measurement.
{"fragment": "OBO", "formula": "BO2", "face": "Ir(211)", "about": "Part of a survey of atoms and small clusters of C, B, Si and P, some with N or O, which a precursor or co-reactant might leave in the thermal atomic layer deposition of Ir on itself. The slab was cut from the crystal at rev-vdW-DF2's lattice (a = 3.859 Å), and is 8.5 Å thick, with its lowest 50% of atoms held. It has (111) terraces three atoms wide, between (100) steps. In rev-vdW-DF2's tests of this slab with Cl, CO and an adatom, a finer k-mesh than the energies' moved an energy of adsorption by up to 0.008 eV (0.4%), a wider cell (where the site was the same) by 0.009 eV (0.5%), and more held layers by 0.02 eV (1.2%), where the percentages are of those energies' mean size.", "method": "Plane-wave PAW DFT. rev-vdW-DF2 made the structures and vibrations, from starts that learned potentials proposed, and r²SCAN+rVV10, optB88-vdW and RPBE are single points on those structures. optB88-vdW is close kin to rev-vdW-DF2, so their agreement shows little, and RPBE has no dispersion, so it binds large fragments too weakly. A star marks what is adsorbed. Each fragment is alone in its cell on a clean face, where a film that grows is crowded and rough. Energies are electronic, with no zero-point energy unless they say so. The slab is Ir72, with its lowest 36 atoms held, in a cell of 1.09 nm² by 25 Å, with a dipole correction. Its k-mesh is 2×2 shifted for structures and 3×3 shifted for energies, which are extrapolated from a Gaussian smearing of 0.2 eV. Each energy had a search for lower electronic states. rev-vdW-DF2's also tested for a magnet, and the other methods have spin only where it found one. Free molecules and solids were relaxed in rev-vdW-DF2 too, in cells and meshes of their own, and each method has one cutoff for them and the slab. Atoms count as bonded within 1.22 times the sum of their covalent radii plus 0.1 Å, and hollows of different stacking aren't told apart. Wavenumbers are with the slab held still, so by the reduced mass the stretch of a bond to one of its atoms is too low, by up to about half where that atom is much the lighter.", "search": "The learned potential PET-MAD relaxed 112 starts, which were made by docking it at random sites. It then tried 64 changes to the lowest. Another learned potential relaxed 144 more starts. DFT relaxed 5 of the proposed structures.", "known_errors": ["Against 9 binding energies of H, O and small molecules on Ru, Rh and Ir, derived from measurements, the mean absolute error was 0.33 eV (29% of the mean size) in rev-vdW-DF2, 0.49 (43%) in r²SCAN+rVV10, 0.33 (29%) in optB88-vdW and 0.29 (25%) in RPBE. In rev-vdW-DF2, all of them were too strong. RPBE's error is mostly that of NH₃ and two alkanes, which it binds too weakly or not at all. In rev-vdW-DF2, 7 differences between them of over 0.2 eV (0.61 on average) were 25% off, and 100% had the right sign. So rev-vdW-DF2 missed our pass mark (0.2 eV and 25%, with differences under 50% off and 85% right in sign). Trends between faces are barely tested. No measured case had a halogen, a precursor or a large ligand, or was on Mo or a compound.", "No measured case had B, Si, P, a bare cluster or a C–C scission, and the error in an energy of formation grows with each atom.", "A random 75 early fragments were searched again, about three times as hard and from another seed. In rev-vdW-DF2 that found a state over 0.1 eV lower (3% of a mean formation energy) in 6 of them, by at most 0.8 eV. The larger ones among them had had about 50 to 65 starts on PET-MAD, where later ones have 112."], "formation_energy_eV": {"reaction": "2 H2O(g) + BH3(g) → OBO* + 3.5 H2(g)", "rev-vdW-DF2": -3.07, "r²SCAN+rVV10": -3.22, "optB88-vdW": -3.14, "RPBE": -2.38, "range": "0.84 eV, 28% of their mean size (0.15 eV without RPBE)", "signs": "agree"}, "in_rev-vdW-DF2": {"bonded": "O to 1 Ir (×2); B to 2 Ir", "bonds_to_the_slab_Å": {"O1–Ir(s)": [2.09], "B2–Ir(s)": [2.39, 2.39], "O3–Ir(s)": [2.09]}, "own_bonds_Å": {"O1–B2": 1.3, "B2–O3": 1.3}, "bader_charge_e": -0.53, "bader_charges_e": {"O1": -1.32, "B2": 2.12, "O3": -1.32}, "work_function_eV": {"clean": 5.53, "with_it": 5.76}, "d_band_centre_of_the_bonded_atoms_when_clean_eV": -1.9, "largest_move_of_a_slab_atom_Å": 0.09, "wavenumbers_cm-1": "54 105 150 260 364 441 526 952 1726", "poses_and_their_eV_above_it_on_the_structures_mesh": [["O to 1 Ir (×2); B to 2 Ir", 0.0], ["O to 1 Ir; B to 3 Ir; O to 2 Ir", 0.13], ["O to 1 Ir (×2); B to 1 Ir", 0.33]], "structure_Å": "O1 0.00 0.00 2.11; B2 0.98 -0.84 1.94; O3 1.99 -1.63 2.11; Ir(s) -0.37 -0.23 0.06; Ir(s) 1.84 -2.04 0.06"}, "run_times": ["a search for a fragment's poses with the learned potential PET-MAD (75 atoms): 364 s on 16 vCPUs (AMD EPYC).", "relaxations with a learned potential, and not DFT (75 atoms): 16 s on one shared H100.", "rev-vdW-DF2 relaxation of a slab, 6 runs (72 to 75 atoms): 37 to 379 s each on 16 vCPUs (AMD EPYC, Intel Xeon).", "rev-vdW-DF2 single point on a slab, with a search for lower electronic states, 3 runs (72 to 75 atoms): 23 to 349 s each on 16 vCPUs (AMD EPYC).", "r²SCAN+rVV10 single point on a slab, with a search for lower electronic states, 2 runs (72 to 75 atoms): 120 to 253 s each on 16 vCPUs (AMD EPYC, Intel Xeon).", "optB88-vdW single point on a slab, with a search for lower electronic states, 2 runs (72 to 75 atoms): 48 to 58 s each on 16 vCPUs (AMD EPYC).", "RPBE single point on a slab, with a search for lower electronic states, 2 runs (72 to 75 atoms): 37 to 133 s each on 16 vCPUs (AMD EPYC, Intel Xeon).", "rev-vdW-DF2 force constants of an adsorbate by finite differences in the DFT code (75 atoms): 673 s on 16 vCPUs (Intel Xeon)."]}